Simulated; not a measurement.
{"formula": "CsIrP", "space_group": "P4/nmm", "property": "magnetic ground state among collinear orders", "method": {"name": "r²SCAN+rVV10", "program": "dft", "known_error": "On metals with no moment on V to Ni or in an f shell in our tests, it told rightly whether a magnet has a net moment or is an antiferromagnet in 4 of 7, gave moments to 7 of 18 that have no magnetic order, and made weak magnets' moments several times too large. Its competing phases and elements may have used any of our builds. Put on one zero, their energies agreed within 0.13 meV per atom in nine of ten, but about one magnetic run in fifty ended in another state."}, "notes": ["The values with spin–orbit coupling rest on a further run, with no atom moved and the spins started along c. All the others leave it out.", "The polarisation is averaged over about 0.1 eV."], "caution": "Some of these results are doubtful; see the notes after them.", "structure": {"origin_choice": 2, "cell": {"a": 3.959, "c": 11.815}, "sites": [["Cs", "2c", 0.25, 0.25, 0.284], ["Ir", "2a", 0.75, 0.25, 0], ["P", "2c", 0.25, 0.25, 0.8928]], "relaxed_in": "r²SCAN+rVV10", "starting_structure": "a calculated one from the Alexandria database"}, "values": {"magnetic_order": "ferromagnetic", "kind_of_order_is_decided_in_this_method": false, "net_moment_μB_per_formula_unit": 0.25, "magnetisation_T": 0.032, "spin_polarisation_at_fermi_level_percent": 1, "with_spin_orbit": {"net_spin_moment_μB_per_formula_unit": 0.22}, "without_it_on_the_same_k_points": {"net_spin_moment_μB_per_formula_unit": 0.23}, "list_of_orders": [{"order": "parallel spins", "energy_meV_per_magnetic_atom": 0}, {"order": "no moments", "energy_meV_per_magnetic_atom": 10.8}]}, "ground_state": {"method": "r²SCAN+rVV10", "program": "dft", "energy_above_hull_meV_per_atom": 0}, "notes_on_the_results": {"notes": ["By their coarse meshes of k-points, the list's energies can be several meV off.", "The magnetic order is undecided, since no order with opposed spins was tried. The values are for parallel spins. The moment lies between the atoms. DFT often gives a metal weak moments that the real one lacks, so this one's may not be real.", "This is the lowest state found from two collinear starts. The list's distances and energies, per Cs, are from rougher runs with fewer k-points, on the structure relaxed from parallel spins. With the two compared states relaxed and with the full k-points, the best other state lies 9.6 meV per Cs higher. Most of the moment lies outside the spheres of the atoms that count as magnetic, so these energies aren't couplings between those atoms' spins."]}}